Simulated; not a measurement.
{"material": "amorphous Hf oxynitride with 49% N", "nominal_atomic_percent": {"Hf": 38.37, "N": 30.2, "O": 31.43}, "how_its_cells_were_made": "The learned potential PET-MAD-S 1.6 cooled 6 melts of about 99 atoms (starting temperature 4400 to 4500 K) at 98 to 99 K/ps, with its pressure corrected to DFT's, to 45% of their starting temperature, and then to 300 K in a few ps. VASP, in r²SCAN+rVV10 without spin, then relaxed each glass's atoms and volume at 0 K. Springs kept the hot anions from pairing. So fast a quench leaves more disorder than a real glass has, and the composition may really crystallise or unmix.", "cell": "Number 2 of 6. One cell's values scatter about the glass's.", "atoms_in_the_cell": {"Hf": 38, "N": 30, "O": 31}, "structure": {"method": "A learned potential's quench, last relaxed in r²SCAN+rVV10 by our DFT code.", "cubic_cell_side_angstrom": 10.818, "positions_angstrom": {"Hf": [[5.42, 1.59, 4.85], [8.6, 6.4, 2.97], [10.77, 2.75, 4.58], [1.3, 4.39, 9.99], [2.6, 0.07, 4.93], [9.49, 3.46, 1.79], [6.59, 6.76, 8.53], [9.33, 4.43, 7.84], [2.15, 0.1, 9.8], [3.22, 7.8, 10.74], [5.14, 1.29, 10.28], [9.13, 6.6, 10.72], [1.81, 2.6, 7.41], [1.74, 2.07, 1.5], [7.81, 0.85, 1.83], [5.96, 7.89, 0.88], [3.18, 7.87, 5.85], [7.36, 3.85, 10.36], [3.13, 3.86, 4.43], [7.24, 1.35, 7.79], [5.14, 9.71, 7.89], [0.66, 7.71, 3.19], [5.7, 3.78, 2.5], [10.14, 1.85, 9.8], [4.75, 3.59, 7.39], [8.97, 7.88, 6.31], [10.54, 9.48, 0.68], [7.78, 3.64, 4.92], [4.09, 0.05, 2.17], [3.68, 6.89, 2.81], [4.19, 4.7, 10.47], [10.58, 10.69, 7.11], [0.68, 5.9, 5.69], [9.83, 10.69, 4.0], [8.21, 9.66, 9.52], [6.27, 9.06, 3.87], [0.68, 7.55, 8.77], [5.86, 6.34, 5.43]], "N": [[10.0, 7.28, 1.74], [3.55, 2.23, 5.99], [4.7, 6.29, 0.88], [7.06, 7.76, 2.51], [0.54, 0.87, 5.35], [3.03, 3.53, 8.72], [8.43, 2.29, 0.46], [9.08, 0.4, 8.39], [7.01, 2.45, 3.45], [9.91, 8.37, 9.82], [4.32, 2.55, 3.34], [4.68, 10.61, 4.14], [10.03, 7.05, 4.61], [8.07, 5.46, 9.25], [1.77, 8.94, 9.9], [2.08, 6.38, 4.27], [0.19, 3.44, 8.54], [8.68, 10.21, 0.66], [1.09, 0.9, 8.29], [9.45, 3.36, 6.07], [8.18, 5.05, 1.22], [4.34, 8.9, 1.66], [6.48, 10.79, 9.24], [0.56, 0.6, 0.27], [9.72, 1.7, 3.07], [0.19, 3.27, 0.5], [3.3, 1.09, 0.48], [5.54, 3.36, 0.47], [6.46, 2.85, 6.27], [4.67, 7.69, 4.4]], "O": [[3.98, 0.26, 8.85], [5.32, 5.14, 8.78], [5.9, 0.54, 1.26], [7.4, 5.94, 6.74], [2.55, 6.16, 9.83], [2.67, 3.85, 0.68], [8.4, 2.88, 8.79], [0.07, 9.61, 2.75], [1.52, 3.23, 3.3], [9.58, 4.44, 3.63], [2.06, 7.47, 1.67], [7.82, 10.44, 3.52], [4.35, 5.09, 3.32], [4.92, 8.26, 9.57], [1.86, 6.85, 7.03], [7.38, 7.73, 10.28], [6.91, 5.25, 4.0], [6.12, 0.12, 6.54], [7.62, 8.46, 7.84], [2.26, 0.57, 2.97], [4.37, 5.01, 5.97], [10.8, 5.9, 9.82], [5.87, 2.53, 8.83], [1.93, 9.02, 4.6], [3.4, 9.74, 6.61], [5.07, 7.59, 7.03], [9.2, 9.87, 5.73], [10.11, 6.29, 7.25], [10.8, 8.74, 7.26], [1.36, 3.96, 5.79], [7.26, 7.97, 5.18]]}}, "density": {"method": "The volume that VASP's r²SCAN+rVV10 gave after the learned potential's quench.", "known_error": "It was 4% from the measured density (root mean square) in 45 oxide glasses and dense films.", "g_per_cm3": 10.1}, "thermal_conductivity": {"method": "Calculated by the harmonic theory of Allen and Feldman, in r²SCAN+rVV10 without spin, by our plane-wave PAW DFT code. That relaxed the cell's atoms again at its volume, to 0.003 eV/Å, and found its force constants by perturbation theory, at 500 eV and Γ. They were interpolated to 4×4×4 wavevectors, with the long-ranged forces of the Born charges. A mode's diffusivity sums its couplings to the others by the heat flux, and we gave that sum's delta function a Gaussian's standard deviation of 1.1 meV, which is four spacings of the lower half of the modes. The modes have Bose–Einstein statistics, and the structure is frozen at every temperature. Anharmonicity, the long free paths of sound waves, any electrons' heat and a film's interfaces are left out.", "known_error": "It usually reads low, and it failed its check on films. For about 55 bulk oxide glasses at room temperature, it gave a median 0.8 of the measured value, and 0.65 to 1.1 for eight in ten. About a quarter of those were measured as diffusivities, which we multiplied by our own heat capacities. For 19 oxide and nitride films the median was 0.8 too, but that range was 0.5 to 1.6, and it predicted the changes between one laboratory's films no better than assuming none. In–Zn and In–Ga–Zn oxides read 0.45 to 0.75, and no oxide of Hf or Zr could be checked. Other temperatures are nearly unchecked, and the cold values can be much lower still, as Si₃N₄'s was at 100 K.", "cautions": ["Some of these results are doubtful; see the notes after them."], "at_300_k_w_per_m_k": 0.808, "along_x_y_and_z_at_300_k_w_per_m_k": [0.863, 0.758, 0.802], "by_temperature_w_per_m_k": {"100 K": 0.422, "150 K": 0.561, "200 K": 0.669, "250 K": 0.749, "300 K": 0.808, "400 K": 0.882, "500 K": 0.924, "600 K": 0.95}, "notes_on_the_results": {"cautions": ["In this cell, the Bragg reflections are near or over our limit for a glass, so there may be some crystalline order."]}}, "dielectric_response": {"method": "Perturbation theory in r²SCAN+rVV10 by our DFT code, on a shifted 2×2×2 mesh, with the ions' part from the harmonic modes at Γ. One soft mode can dominate that part in a cell.", "known_error": "These weren't themselves checked against measurements. In 356 oxide cells both constants were a median 2% above those of a method in VASP, whose static constant erred by about 25% against measured oxides. That one was 1.6 to 1.8 times too high for five of nine films with much La or Zr, and only 0.4 to 0.6 of the four highest measured constants, those of Nb₂O₅, SrTa₂O₆, LaLuO₃ and a bismuth borate.", "electronic_dielectric_constant": 5.98, "static_dielectric_constant": 27.0, "mean_born_charges_e": {"Hf": 4.91, "N": -3.36, "O": -2.77}}, "run_times": ["r²SCAN+rVV10 relaxation, perturbation theory with a field and Allen–Feldman sums in our DFT code (99 atoms): 892 s on 16 vCPUs (AMD EPYC)."]}